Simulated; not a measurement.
{"formula": "BaAuTeF", "space_group": "P4/nmm", "property": "spin–orbit splittings at the band edges", "method": {"name": "r²SCAN with spin–orbit coupling", "program": "dft", "known_error": "In our tests on 11 semiconductors with no atom heavier than tellurium, r²SCAN's split-off energies were typically 5% under the measured ones (in Carrier and Wei, arXiv:cond-mat/0403409), while its gaps are usually too narrow, and its spin splittings have had only one test against measurement (Sakano et al., arXiv:1205.3005)."}, "notes": ["The bands, and so the gap, were made self-consistent with spin–orbit coupling, with no atom moved.", "The crystal has an inversion, which with time reversal keeps every level twofold, so no band's spins are split.", "The remaining notes are on the crystal's structure and ground state.", "Without spin–orbit coupling, a narrow gap in r²SCAN+rVV10 of a compound of Sb, Te, Hg or Tl can be too wide as well as too narrow."], "values": {"r²SCAN_gap_without_the_coupling_eV": 0.9, "r²SCAN_gap_with_the_coupling_eV": 0.85, "valence_top_at": "Γ", "conduction_bottom_at": "Γ", "valence_spin_splitting_meV": 0, "valence_spin_splitting_coefficient_α_eV_Å": 0, "conduction_spin_splitting_meV": 0, "conduction_spin_splitting_coefficient_α_eV_Å": 0}, "structure": {"origin_choice": 2, "cell": {"a": 4.563, "c": 9.161}, "sites": [["Ba", "2c", 0.25, 0.25, 0.3486], ["Au", "2a", 0.75, 0.25, 0], ["Te", "2c", 0.25, 0.25, 0.8128], ["F", "2b", 0.75, 0.25, 0.5]], "relaxed_in": "r²SCAN+rVV10", "starting_structure": "a calculated one from the Alexandria database"}, "ground_state": {"method": "r²SCAN+rVV10", "program": "dft", "energy_above_hull_meV_per_atom": 56, "magnetic_order": "none"}, "notes_on_the_results": {"notes": ["Without the coupling, neither edge is a threefold level that lies clear of the other bands, so no split-off energy is given."]}, "run_times": {"this_property": ["r²SCAN single point, 2 runs (8 atoms): 6 s (75 k-points) and 9 s (192 k-points) on 4 vCPUs (Intel Xeon).", "r²SCAN single point with band energies, 6 runs (8 atoms, 128 k-points): from 9 s (bands at 3 k-points) to 19 s (bands at 72 k-points) on 4 vCPUs, summing to 67 s.", "r²SCAN+SOC single point with band energies (8 atoms, 72 k-points, with a search for the band edges over many further k-points): 10 s on 16 vCPUs (AMD EPYC).", "Together these used 8.1 vCPU-minutes."]}}